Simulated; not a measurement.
{"formula": "CaSc2Po4", "space_group": "P2/m", "property": "effective masses", "method": {"name": "r²SCAN+rVV10 without spin–orbit coupling or phonons, as the bare bands' conductivity masses, averaged over each edge's carriers at 300 K", "program": "The DFT code and BoltzTraP2 26.3.1", "known_error": "In our tests on two lead chalcogenides, of whose gaps spin–orbit coupling takes much, masses without it were about four times the measured ones or more."}, "notes": ["A carrier's mass is the harmonic mean over directions.", "The distance to the next band is the least at one k-point, among the states within 0.1 eV of the edge.", "The remaining notes are on the crystal's structure and ground state.", "Nearly all the compounds of Po from which the hull is built are copies of like elements' compounds, so a missing competing phase is likelier than usual.", "Without spin–orbit coupling, the gap in r²SCAN+rVV10 of a compound of Pb, Bi or Po can be far wider than the real one, as it is in PbTe and Bi₂Te₃.", "With spin–orbit coupling a gap in r²SCAN+rVV10 is usually too narrow, so it needn't be nearer the real one than the gap without."], "caution": "Some of these results are doubtful; see the notes after them.", "structure": {"cell": {"a": 7.368, "b": 4.31, "c": 7.732, "beta": 107.66}, "sites": [["Ca", "1a", 0, 0, 0], ["Sc", "1f", 0, 0.5, 0.5], ["Sc", "1g", 0.5, 0, 0.5], ["Po", "2m", 0.2489, 0, 0.7334], ["Po", "2n", 0.2667, 0.5, 0.2625]], "relaxed_in": "r²SCAN+rVV10", "starting_structure": "a guess, made by putting other elements into a structure that a learned potential had relaxed, and scaling its cell"}, "values": {"electron_mass_mₑ": 0.47, "electron_masses_by_direction_mₑ": {"along b": 0.29, "along [101]": 0.37, "at 2° from [10−1]": 4.0}, "electron_density_of_states_mass_mₑ": 0.76, "effective_density_of_conduction_states_at_300_K_per_cm3": 1.7e+19, "conduction_bottom_at": "Γ", "distance_to_the_next_conduction_band_eV": 0.1, "hole_mass_mₑ": 0.29, "hole_masses_by_direction_mₑ": {"along a": 0.21, "along b": 0.23, "normal to the ab plane": 0.77}, "hole_density_of_states_mass_mₑ": 0.44, "effective_density_of_valence_states_at_300_K_per_cm3": 7.2e+18, "valence_top_at": "Γ", "distance_to_the_next_valence_band_eV": 0.01}, "ground_state": {"method": "r²SCAN+rVV10", "program": "dft", "energy_above_hull_meV_per_atom": 26, "magnetic_order": "none"}, "notes_on_the_results": {"notes": ["Spin–orbit coupling, which is left out, takes much of HSE06's gap, so the real masses may be far from these, and even several times lighter.", "With spin–orbit coupling HSE06 leaves little or no gap, so the real crystal may be a semimetal without these band edges.", "The remaining notes are on the crystal's structure and ground state.", "Spin–orbit coupling takes the ground state's density of states at the Fermi level from 0.00 to 0.09 per eV per atom."]}, "run_times": {"this_property": ["r²SCAN+rVV10 single point with band energies, 5 runs (7 atoms, 96 k-points): from 20 s (bands at 320 k-points) to 41 s (bands at 254 k-points) on 16 vCPUs, summing to 2.3 min.", "BoltzTraP2, band interpolation and Boltzmann transport (7 atoms, 5 bands, 566 irreducible k-points): 5 s on 4 vCPUs (AMD EPYC).", "Together these used 37 vCPU-minutes."]}}